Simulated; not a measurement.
{"material": "amorphous Si₁O₀.₈N₀.₈ on Ge", "family": "amorphous insulators on silicon, germanium and other cubic channels", "design": {"channel": "Ge", "host": "Si", "guest": null, "share": 0.5, "nitrogen": 0.5}, "what": "one periodic stack of amorphous Si₁O₀.₈N₀.₈ and Ge(001), with two interfaces", "formula": "Ge88N54O55Si60", "method": "A stack is periodic, with two abrupt interfaces on Ge(001), and has no native oxide, interlayer, hydrogen or fixed charge. The insulator has just enough extra anions to take the electrons of the faces' cut bonds. The insulator was melted and quenched between the faces by the learned potential PET-MAD, with every mass set to 25 u, under restraints that keep the channel whole, its back bonds free of anions, the anions apart and the film unpolarised. Then r²SCAN relaxed it for up to about eight steps at one k-point, with the channel's inner planes held, and lined up the two sides by the potentials at their atoms. The insulator's edges are medians over 5 cells of the glass alone, which PET-MAD quenched and r²SCAN relaxed. They are from PBE0 with 1/ε∞ of exact exchange, in one snapshot of PET-MAD's zero-point and 300 K vibrations. The channel's edges are HSE06's at r²SCAN's lattice, with the valence edge raised as spin–orbit coupling raises r²SCAN's. The code is our DFT code, but for the channel's lattice and spin–orbit shift and the glass's ε∞, which are VASP's.", "check_against_measurements": {"summary": "This method failed its check, against internal photoemission from one group on 12 channels and photoemission from seven groups on silicon. Between channels, a change in the insulator's conduction edge over the channel's valence edge was 0.68 eV off (root mean square), where 0.5 was allowed and predicting no change gives 0.70. A change of insulator was 0.69 eV off for electrons, against 0.64, and 0.87 for holes, against 0.92. Without silica, both were about twice as far off as predicting no change. Against internal photoemission, the conduction edges of insulators other than silica lay 0.5 eV too low on silicon, on average, and 0.5 eV too high on germanium. Barriers for holes were 0.7 eV too high on average, and Al₂O₃'s and HfO₂'s on silicon 0.9 to 2.3 eV too high. Nine of the alloy channels weren't compared, SiGe among them. The channel's gap, which the barrier for electrons subtracts, is unchecked, as are the density, the permittivity and the bonds.", "properties": {}}, "caveats": ["The potential feels no long-range field, and it sets where the ions near the interface end up, and so the interface's dipole. Melting eight pairs again in r²SCAN moved their mean barriers by up to 0.7 eV, and the standard errors leave that out.", "A stack has a gap if r²SCAN gives it over 0.3 eV at its one k-point. The others are averaged in, and the mean is unsound if they are the majority.", "By our own rule, a cell is partly crystallised if its cations' strongest Bragg peak is over half a perfect crystal's. Glassy ones have 0.15 to 0.4 of it, and some lie between.", "The hybrid's gaps of these glasses can miss those of real films by about 2 eV either way. Silica's is 9.9 eV against a measured 8.9 (Afanas'ev and Stesmans, 2000)."], "this_stack": {"electron_barrier_ev": null, "hole_barrier_ev": null, "r2scan_gap_at_one_k_point_ev": 0.054}, "mean_of_all_stacks": {"electron_barrier_ev": null, "hole_barrier_ev": null, "percent_with_a_gap": 20.0}, "partly_crystallised": false, "strongest_bragg_peak_of_the_cations": 0.165, "mean_atom_of_the_channel_faces": {"bonds_to_insulator_anions": 1.688, "bonds_to_insulator_cations": 0.125, "bonds_along_the_face": 0.25, "share_with_under_four_bonds": 0.188}, "largest_force_left_ev_angstrom": 1.216, "quench_ps": 13.8, "structure_from_learned_potential": {"lattice_angstrom": [[11.361, 0.0, 0.0], [0.0, 11.361, 0.0], [0.0, 0.0, 32.517]], "sites_fractional": [["Ge", 0.0513, 0.0742, 0.444], ["Ge", 0.2672, 0.2553, 0.4215], ["Ge", 0.9968, 0.4709, 0.4322], ["Ge", 0.3014, 0.8176, 0.4422], ["Ge", 0.4591, 0.9733, 0.4284], ["Ge", 0.774, 0.2443, 0.443], ["Ge", 0.5311, 0.5311, 0.4354], ["Ge", 0.7438, 0.7497, 0.4417], ["Ge", 0.133, 0.3806, 0.3847], ["Ge", 0.3794, 0.1182, 0.3819], ["Ge", 0.1316, 0.8932, 0.4013], ["Ge", 0.3777, 0.6427, 0.3967], ["Ge", 0.6343, 0.3692, 0.3976], ["Ge", 0.8902, 0.1287, 0.3938], ["Ge", 0.6306, 0.8797, 0.3946], ["Ge", 0.8792, 0.6289, 0.3969], ["Ge", 0.002, 0.2531, 0.3469], ["Ge", 0.2427, 0.9961, 0.3468], ["Ge", 0.0048, 0.7576, 0.3541], ["Ge", 0.2604, 0.5144, 0.3491], ["Ge", 0.5087, 0.2562, 0.3489], ["Ge", 0.7562, 0.0038, 0.3513], ["Ge", 0.5054, 0.7545, 0.3497], ["Ge", 0.7547, 0.5001, 0.3517], ["Ge", 0.125, 0.125, 0.3057], ["Ge", 0.375, 0.375, 0.3057], ["Ge", 0.125, 0.625, 0.3057], ["Ge", 0.375, 0.875, 0.3057], ["Ge", 0.625, 0.125, 0.3057], ["Ge", 0.875, 0.375, 0.3057], ["Ge", 0.625, 0.625, 0.3057], ["Ge", 0.875, 0.875, 0.3057], ["Ge", 0.0, 0.0, 0.262], ["Ge", 0.25, 0.25, 0.262], ["Ge", 0.0, 0.5, 0.262], ["Ge", 0.25, 0.75, 0.262], ["Ge", 0.5, 0.0, 0.262], ["Ge", 0.75, 0.25, 0.262], ["Ge", 0.5, 0.5, 0.262], ["Ge", 0.75, 0.75, 0.262], ["Ge", 0.125, 0.375, 0.2184], ["Ge", 0.375, 0.125, 0.2184], ["Ge", 0.125, 0.875, 0.2184], ["Ge", 0.375, 0.625, 0.2184], ["Ge", 0.625, 0.375, 0.2184], ["Ge", 0.875, 0.125, 0.2184], ["Ge", 0.625, 0.875, 0.2184], ["Ge", 0.875, 0.625, 0.2184], ["Ge", 0.0, 0.25, 0.1747], ["Ge", 0.25, 0.0, 0.1747], ["Ge", 0.0, 0.75, 0.1747], ["Ge", 0.25, 0.5, 0.1747], ["Ge", 0.5, 0.25, 0.1747], ["Ge", 0.75, 0.0, 0.1747], ["Ge", 0.5, 0.75, 0.1747], ["Ge", 0.75, 0.5, 0.1747], ["Ge", 0.125, 0.125, 0.131], ["Ge", 0.375, 0.375, 0.131], ["Ge", 0.125, 0.625, 0.131], ["Ge", 0.375, 0.875, 0.131], ["Ge", 0.625, 0.125, 0.131], ["Ge", 0.875, 0.375, 0.131], ["Ge", 0.625, 0.625, 0.131], ["Ge", 0.875, 0.875, 0.131], ["Ge", 0.0055, 0.999, 0.0847], ["Ge", 0.249, 0.2416, 0.0874], ["Ge", 0.0012, 0.496, 0.0851], ["Ge", 0.2373, 0.7587, 0.0857], ["Ge", 0.5019, 0.0024, 0.0867], ["Ge", 0.7542, 0.2409, 0.0862], ["Ge", 0.4955, 0.5046, 0.0914], ["Ge", 0.7585, 0.7421, 0.0888], ["Ge", 0.1333, 0.3717, 0.0433], ["Ge", 0.356, 0.1029, 0.0421], ["Ge", 0.1207, 0.8746, 0.0322], ["Ge", 0.3693, 0.6281, 0.0492], ["Ge", 0.6003, 0.3588, 0.0525], ["Ge", 0.8968, 0.1341, 0.0393], ["Ge", 0.6473, 0.8838, 0.0483], ["Ge", 0.8627, 0.6062, 0.0406], ["Ge", 0.0376, 0.2685, 0.9829], ["Ge", 0.3047, 0.9428, 0.9824], ["Ge", 0.927, 0.7634, 0.9924], ["Ge", 0.2954, 0.4707, 0.0049], ["Ge", 0.4424, 0.272, 0.0069], ["Ge", 0.8127, 0.9565, 0.0029], ["Ge", 0.5166, 0.7501, 0.0161], ["Ge", 0.6937, 0.4931, 0.0055], ["Si", 0.462, 0.1196, 0.5157], ["Si", 0.309, 0.8021, 0.6901], ["Si", 0.452, 0.6231, 0.7965], ["N", 0.9238, 0.1978, 0.807], ["N", 0.4066, 0.537, 0.8366], ["Si", 0.27, 0.5757, 0.8558], ["Si", 0.2294, 0.093, 0.5684], ["O", 0.2898, 0.5177, 0.6226], ["O", 0.6824, 0.6382, 0.5404], ["N", 0.9018, 0.8415, 0.7989], ["O", 0.4772, 0.4792, 0.9375], ["N", 0.745, 0.1752, 0.4971], ["N", 0.7174, 0.4626, 0.6301], ["Si", 0.8255, 0.6293, 0.543], ["Si", 0.3291, 0.8473, 0.5979], ["O", 0.7674, 0.7868, 0.8687], ["Si", 0.7523, 0.926, 0.6465], ["Si", 0.5242, 0.2244, 0.769], ["Si", 0.0302, 0.4303, 0.717], ["Si", 0.0037, 0.5068, 0.5946], ["Si", 0.0163, 0.9174, 0.7836], ["N", 0.3348, 0.6187, 0.7588], ["O", 0.4832, 0.387, 0.6148], ["Si", 0.9762, 0.9353, 0.6963], ["N", 0.3179, 0.1346, 0.5279], ["O", 0.8673, 0.5612, 0.5013], ["Si", 0.2099, 0.1904, 0.6617], ["N", 0.28, 0.8246, 0.4951], ["O", 0.9932, 0.2756, 0.8773], ["N", 0.4625, 0.1309, 0.7395], ["Si", 0.9109, 0.3533, 0.7934], ["N", 0.4977, 0.497, 0.4904], ["O", 0.8256, 0.9543, 0.5391], ["Si", 0.7421, 0.7341, 0.9149], ["Si", 0.5112, 0.8378, 0.9364], ["N", 0.4675, 0.8925, 0.9831], ["Si", 0.6221, 0.3549, 0.6214], ["N", 0.2395, 0.9441, 0.5745], ["N", 0.522, 0.3341, 0.8814], ["Si", 0.7875, 0.2819, 0.6882], ["O", 0.0774, 0.2382, 0.6721], ["N", 0.2864, 0.7135, 0.5779], ["O", 0.8382, 0.6442, 0.667], ["N", 0.0443, 0.5018, 0.9058], ["Si", 0.8928, 0.0954, 0.9277], ["Si", 0.3489, 0.009, 0.8919], ["Si", 0.884, 0.7784, 0.8418], ["N", 0.4961, 0.2356, 0.9584], ["N", 0.6604, 0.5203, 0.7105], ["Si", 0.2096, 0.9709, 0.8111], ["N", 0.4104, 0.4632, 0.6911], ["O", 0.96, 0.0648, 0.4881], ["O", 0.0899, 0.7152, 0.9376], ["N", 0.605, 0.6235, 0.9905], ["O", 0.643, 0.869, 0.6707], ["Si", 0.7701, 0.1611, 0.6028], ["O", 0.2737, 0.0637, 0.782], ["Si", 0.1782, 0.4344, 0.9226], ["Si", 0.656, 0.2704, 0.5296], ["Si", 0.5478, 0.3521, 0.9335], ["N", 0.0041, 0.3549, 0.603], ["Si", 0.493, 0.2162, 0.8501], ["N", 0.1646, 0.1864, 0.4597], ["N", 0.2776, 0.6928, 0.8894], ["O", 0.2516, 0.8521, 0.6426], ["Si", 0.5661, 0.9843, 0.5911], ["N", 0.6824, 0.4013, 0.9567], ["O", 0.2778, 0.5932, 0.5052], ["O", 0.4303, 0.1123, 0.874], ["N", 0.1961, 0.1032, 0.6197], ["Si", 0.6628, 0.4845, 0.7641], ["N", 0.8828, 0.156, 0.5664], ["Si", 0.9779, 0.6551, 0.678], ["O", 0.9177, 0.3662, 0.9706], ["Si", 0.8092, 0.3466, 0.938], ["O", 0.999, 0.5721, 0.7187], ["Si", 0.4163, 0.3709, 0.4942], ["Si", 0.2106, 0.2264, 0.5094], ["O", 0.7214, 0.3954, 0.5176], ["O", 0.0875, 0.4997, 0.4757], ["O", 0.829, 0.4199, 0.8954], ["O", 0.4355, 0.7461, 0.6765], ["O", 0.9586, 0.3505, 0.5256], ["O", 0.8171, 0.1968, 0.7284], ["Si", 0.29, 0.5487, 0.7146], ["N", 0.9099, 0.3861, 0.6841], ["N", 0.9866, 0.0155, 0.7426], ["O", 0.6629, 0.6159, 0.9082], ["O", 0.6553, 0.8313, 0.9361], ["O", 0.9736, 0.6926, 0.8651], ["Si", 0.3672, 0.4148, 0.6429], ["N", 0.8714, 0.7002, 0.9402], ["N", 0.0595, 0.6067, 0.6319], ["N", 0.0057, 0.3232, 0.7536], ["Si", 0.1964, 0.6059, 0.601], ["N", 0.0256, 0.1251, 0.9529], ["O", 0.2382, 0.6723, 0.6921], ["Si", 0.7129, 0.5756, 0.6638], ["N", 0.1206, 0.5325, 0.5614], ["O", 0.0187, 0.9174, 0.5917], ["Si", 0.9425, 0.1684, 0.7544], ["Si", 0.9595, 0.4117, 0.8753], ["Si", 0.5512, 0.4114, 0.705], ["N", 0.6898, 0.0337, 0.616], ["N", 0.4414, 0.8897, 0.8954], ["N", 0.3821, 0.7567, 0.8151], ["N", 0.6239, 0.6523, 0.4586], ["N", 0.5384, 0.0437, 0.5486], ["N", 0.5931, 0.5945, 0.787], ["N", 0.2698, 0.0437, 0.9363], ["Si", 0.8524, 0.085, 0.5204], ["O", 0.8207, 0.9881, 0.9491], ["Si", 0.9938, 0.2587, 0.5623], ["N", 0.5117, 0.2667, 0.5138], ["Si", 0.3252, 0.7139, 0.5256], ["Si", 0.546, 0.783, 0.6499], ["O", 0.8101, 0.84, 0.6117], ["N", 0.6679, 0.2586, 0.5831], ["Si", 0.1391, 0.9597, 0.6202], ["O", 0.2704, 0.7857, 0.9712], ["Si", 0.2494, 0.7203, 0.789], ["N", 0.2676, 0.3677, 0.5117], ["Si", 0.1797, 0.4946, 0.5143], ["O", 0.0756, 0.9766, 0.665], ["O", 0.4663, 0.7007, 0.9349], ["O", 0.3883, 0.3348, 0.445], ["Si", 0.5575, 0.5951, 0.9415], ["Si", 0.8952, 0.8704, 0.5727], ["O", 0.5836, 0.1838, 0.8133], ["N", 0.2676, 0.934, 0.8561], ["O", 0.9587, 0.4471, 0.8273], ["O", 0.7859, 0.4194, 0.7795], ["N", 0.8729, 0.3754, 0.4514], ["O", 0.4708, 0.7085, 0.5266], ["O", 0.0681, 0.0204, 0.8182], ["O", 0.6185, 0.6647, 0.6408], ["Si", 0.5715, 0.623, 0.5083], ["O", 0.2545, 0.1335, 0.7034], ["O", 0.9935, 0.7909, 0.6959], ["Si", 0.3496, 0.8066, 0.8635], ["O", 0.2917, 0.2961, 0.6448], ["N", 0.1675, 0.2959, 0.9442], ["O", 0.1785, 0.4512, 0.7123], ["O", 0.3927, 0.2922, 0.8235], ["N", 0.1164, 0.185, 0.5469], ["O", 0.8473, 0.9687, 0.6789], ["O", 0.4868, 0.0678, 0.4697], ["O", 0.1434, 0.135, 0.8752], ["O", 0.873, 0.5443, 0.5791], ["O", 0.8998, 0.7495, 0.546], ["N", 0.4836, 0.868, 0.6092], ["N", 0.2338, 0.538, 0.9575], ["Si", 0.3996, 0.4028, 0.8573], ["Si", 0.0062, 0.1468, 0.851], ["Si", 0.8546, 0.4186, 0.5013], ["N", 0.8411, 0.2078, 0.6454], ["Si", 0.9911, 0.6441, 0.9125], ["Si", 0.9656, 0.2945, 0.6481], ["O", 0.9228, 0.0601, 0.8803], ["N", 0.1564, 0.8451, 0.7854], ["O", 0.1816, 0.6217, 0.8192], ["N", 0.2613, 0.4366, 0.8788], ["Si", 0.2318, 0.6841, 0.9398], ["N", 0.6342, 0.3067, 0.6742], ["Si", 0.3361, 0.0536, 0.735], ["N", 0.5667, 0.3605, 0.7544], ["O", 0.801, 0.2062, 0.9295], ["N", 0.3253, 0.9125, 0.7206], ["Si", 0.1563, 0.1496, 0.9253]]}, "structure_after_r2scan": {"lattice_angstrom": [[11.361, 0.0, 0.0], [0.0, 11.361, 0.0], [0.0, 0.0, 32.517]], "sites_fractional": [["Ge", 0.0486, 0.0683, 0.4442], ["Ge", 0.2633, 0.2482, 0.4215], ["Ge", 0.9945, 0.4615, 0.4316], ["Ge", 0.304, 0.8151, 0.4426], ["Ge", 0.4525, 0.9706, 0.4277], ["Ge", 0.7716, 0.2399, 0.4419], ["Ge", 0.5228, 0.5214, 0.4354], ["Ge", 0.7238, 0.7267, 0.4293], ["Ge", 0.1335, 0.3769, 0.3847], ["Ge", 0.3769, 0.1155, 0.3811], ["Ge", 0.132, 0.8886, 0.4016], ["Ge", 0.3739, 0.6392, 0.3972], ["Ge", 0.6292, 0.3637, 0.3979], ["Ge", 0.8901, 0.1259, 0.3935], ["Ge", 0.6256, 0.8867, 0.3935], ["Ge", 0.8863, 0.621, 0.395], ["Ge", 0.001, 0.2514, 0.347], ["Ge", 0.2393, 0.9934, 0.3467], ["Ge", 0.0057, 0.7583, 0.3532], ["Ge", 0.2596, 0.5127, 0.3487], ["Ge", 0.5058, 0.254, 0.3484], ["Ge", 0.7574, 0.0037, 0.3504], ["Ge", 0.5024, 0.7502, 0.3501], ["Ge", 0.7497, 0.4954, 0.3518], ["Ge", 0.125, 0.125, 0.3057], ["Ge", 0.375, 0.375, 0.3057], ["Ge", 0.125, 0.625, 0.3057], ["Ge", 0.375, 0.875, 0.3057], ["Ge", 0.625, 0.125, 0.3057], ["Ge", 0.875, 0.375, 0.3057], ["Ge", 0.625, 0.625, 0.3057], ["Ge", 0.875, 0.875, 0.3057], ["Ge", 0.0, 0.0, 0.262], ["Ge", 0.25, 0.25, 0.262], ["Ge", 0.0, 0.5, 0.262], ["Ge", 0.25, 0.75, 0.262], ["Ge", 0.5, 0.0, 0.262], ["Ge", 0.75, 0.25, 0.262], ["Ge", 0.5, 0.5, 0.262], ["Ge", 0.75, 0.75, 0.262], ["Ge", 0.125, 0.375, 0.2184], ["Ge", 0.375, 0.125, 0.2184], ["Ge", 0.125, 0.875, 0.2184], ["Ge", 0.375, 0.625, 0.2184], ["Ge", 0.625, 0.375, 0.2184], ["Ge", 0.875, 0.125, 0.2184], ["Ge", 0.625, 0.875, 0.2184], ["Ge", 0.875, 0.625, 0.2184], ["Ge", 0.0, 0.25, 0.1747], ["Ge", 0.25, 0.0, 0.1747], ["Ge", 0.0, 0.75, 0.1747], ["Ge", 0.25, 0.5, 0.1747], ["Ge", 0.5, 0.25, 0.1747], ["Ge", 0.75, 0.0, 0.1747], ["Ge", 0.5, 0.75, 0.1747], ["Ge", 0.75, 0.5, 0.1747], ["Ge", 0.125, 0.125, 0.131], ["Ge", 0.375, 0.375, 0.131], ["Ge", 0.125, 0.625, 0.131], ["Ge", 0.375, 0.875, 0.131], ["Ge", 0.625, 0.125, 0.131], ["Ge", 0.875, 0.375, 0.131], ["Ge", 0.625, 0.625, 0.131], ["Ge", 0.875, 0.875, 0.131], ["Ge", 0.0029, 0.0005, 0.085], ["Ge", 0.252, 0.2422, 0.0872], ["Ge", 0.0001, 0.498, 0.085], ["Ge", 0.2311, 0.7634, 0.086], ["Ge", 0.5016, 0.0002, 0.0883], ["Ge", 0.7558, 0.2411, 0.0876], ["Ge", 0.4934, 0.5042, 0.0906], ["Ge", 0.7573, 0.7421, 0.0884], ["Ge", 0.1243, 0.3618, 0.042], ["Ge", 0.3552, 0.0959, 0.0436], ["Ge", 0.1111, 0.8725, 0.0308], ["Ge", 0.3712, 0.6388, 0.0496], ["Ge", 0.6102, 0.3633, 0.0529], ["Ge", 0.8932, 0.1358, 0.0395], ["Ge", 0.6472, 0.8883, 0.049], ["Ge", 0.8618, 0.6072, 0.0393], ["Ge", 0.0214, 0.2692, 0.9822], ["Ge", 0.2899, 0.9481, 0.9831], ["Ge", 0.9184, 0.7685, 0.9928], ["Ge", 0.2523, 0.5092, 0.0074], ["Ge", 0.4844, 0.2332, 0.012], ["Ge", 0.8094, 0.9588, 0.0027], ["Ge", 0.5138, 0.7606, 0.016], ["Ge", 0.6893, 0.4998, 0.0046], ["Si", 0.4549, 0.1149, 0.5151], ["Si", 0.306, 0.8002, 0.6885], ["Si", 0.4435, 0.626, 0.7975], ["N", 0.9153, 0.2009, 0.8065], ["N", 0.3934, 0.5402, 0.8369], ["Si", 0.2578, 0.5835, 0.8553], ["Si", 0.2214, 0.0871, 0.5675], ["O", 0.2781, 0.5157, 0.6222], ["O", 0.6764, 0.63, 0.5408], ["N", 0.8922, 0.8499, 0.7996], ["O", 0.4617, 0.4885, 0.9395], ["N", 0.7417, 0.1683, 0.4958], ["N", 0.7003, 0.4428, 0.6384], ["Si", 0.8192, 0.6214, 0.544], ["Si", 0.3216, 0.8429, 0.5963], ["O", 0.7525, 0.7985, 0.8696], ["Si", 0.7444, 0.9233, 0.646], ["Si", 0.522, 0.2228, 0.7672], ["Si", 0.0261, 0.4322, 0.717], ["Si", 0.9966, 0.5017, 0.5941], ["Si", 0.0085, 0.922, 0.7837], ["N", 0.3285, 0.6223, 0.7587], ["O", 0.4705, 0.3865, 0.6122], ["Si", 0.9679, 0.9356, 0.6957], ["N", 0.3121, 0.1307, 0.5285], ["O", 0.8618, 0.5564, 0.502], ["Si", 0.2059, 0.1854, 0.6605], ["N", 0.287, 0.8237, 0.4957], ["O", 0.9793, 0.2787, 0.8772], ["N", 0.4658, 0.1281, 0.7367], ["Si", 0.9041, 0.3556, 0.7933], ["N", 0.492, 0.4909, 0.4908], ["O", 0.8213, 0.9472, 0.5388], ["Si", 0.7279, 0.7423, 0.9156], ["Si", 0.4979, 0.8461, 0.9379], ["N", 0.4544, 0.9004, 0.9845], ["Si", 0.6058, 0.3483, 0.6164], ["N", 0.2315, 0.9386, 0.5733], ["N", 0.5059, 0.3412, 0.8824], ["Si", 0.7925, 0.2875, 0.6869], ["O", 0.0737, 0.2313, 0.6717], ["N", 0.2801, 0.7083, 0.5772], ["O", 0.8304, 0.6383, 0.6665], ["N", 0.0262, 0.5059, 0.9064], ["Si", 0.8821, 0.0966, 0.9267], ["Si", 0.3382, 0.0157, 0.8922], ["Si", 0.8665, 0.7843, 0.8415], ["N", 0.4657, 0.2523, 0.9604], ["N", 0.6502, 0.5277, 0.7133], ["Si", 0.2042, 0.9768, 0.809], ["N", 0.4013, 0.4664, 0.69], ["O", 0.9556, 0.0557, 0.4878], ["O", 0.0751, 0.727, 0.9319], ["N", 0.5956, 0.6268, 0.9916], ["O", 0.6361, 0.8606, 0.6691], ["Si", 0.7656, 0.1572, 0.602], ["O", 0.273, 0.0652, 0.7793], ["Si", 0.1592, 0.4401, 0.9227], ["Si", 0.6502, 0.2622, 0.527], ["Si", 0.531, 0.3623, 0.9344], ["N", 0.0019, 0.3497, 0.6018], ["Si", 0.4763, 0.2238, 0.8507], ["N", 0.1598, 0.182, 0.4599], ["N", 0.2699, 0.7019, 0.8881], ["O", 0.2457, 0.8495, 0.6417], ["Si", 0.56, 0.981, 0.5897], ["N", 0.6683, 0.4025, 0.9566], ["O", 0.2703, 0.5897, 0.5041], ["O", 0.4227, 0.1199, 0.8771], ["N", 0.193, 0.0977, 0.619], ["Si", 0.6543, 0.4872, 0.7668], ["N", 0.8769, 0.1506, 0.5656], ["Si", 0.9712, 0.6542, 0.677], ["O", 0.9018, 0.3682, 0.9704], ["Si", 0.7946, 0.3472, 0.9372], ["O", 0.9933, 0.5735, 0.7181], ["Si", 0.4094, 0.366, 0.4942], ["Si", 0.2053, 0.2223, 0.5093], ["O", 0.7151, 0.3883, 0.5161], ["O", 0.0808, 0.4944, 0.4756], ["O", 0.8136, 0.4205, 0.8945], ["O", 0.4293, 0.7387, 0.6735], ["O", 0.9512, 0.3462, 0.5251], ["O", 0.8105, 0.2028, 0.7274], ["Si", 0.2821, 0.552, 0.7149], ["N", 0.9123, 0.3864, 0.6822], ["N", 0.9777, 0.0182, 0.7418], ["O", 0.6472, 0.6244, 0.9087], ["O", 0.6419, 0.8371, 0.9382], ["O", 0.947, 0.6875, 0.8635], ["Si", 0.3564, 0.4148, 0.6424], ["N", 0.8572, 0.7057, 0.9407], ["N", 0.0503, 0.605, 0.6307], ["N", 0.9985, 0.3266, 0.7535], ["Si", 0.1867, 0.6041, 0.5996], ["N", 0.0137, 0.1278, 0.9518], ["O", 0.2303, 0.674, 0.6917], ["Si", 0.7034, 0.5757, 0.6672], ["N", 0.1112, 0.5304, 0.5604], ["O", 0.0136, 0.9103, 0.5918], ["Si", 0.9346, 0.1702, 0.7541], ["Si", 0.945, 0.4146, 0.8751], ["Si", 0.5398, 0.4244, 0.7068], ["N", 0.6815, 0.0323, 0.616], ["N", 0.43, 0.8957, 0.8963], ["N", 0.3744, 0.7606, 0.8146], ["N", 0.6169, 0.6451, 0.4583], ["N", 0.5373, 0.0408, 0.547], ["N", 0.5857, 0.5958, 0.7906], ["N", 0.2578, 0.0493, 0.9364], ["Si", 0.8478, 0.0778, 0.5196], ["O", 0.812, 0.9894, 0.9486], ["Si", 0.9878, 0.2538, 0.5611], ["N", 0.5048, 0.2613, 0.5134], ["Si", 0.3215, 0.7075, 0.5251], ["Si", 0.5399, 0.7761, 0.6471], ["O", 0.8032, 0.8372, 0.6116], ["N", 0.6618, 0.2544, 0.5813], ["Si", 0.1341, 0.9545, 0.62], ["O", 0.2534, 0.7922, 0.9701], ["Si", 0.2416, 0.7256, 0.7883], ["N", 0.2612, 0.3639, 0.5121], ["Si", 0.1732, 0.4905, 0.5138], ["O", 0.0687, 0.9742, 0.6644], ["O", 0.4522, 0.7091, 0.9384], ["O", 0.3817, 0.3307, 0.4452], ["Si", 0.5439, 0.6032, 0.9428], ["Si", 0.8903, 0.8643, 0.5728], ["O", 0.5664, 0.1893, 0.8137], ["N", 0.2629, 0.9433, 0.8543], ["O", 0.95, 0.4492, 0.8272], ["O", 0.7781, 0.4216, 0.78], ["N", 0.8684, 0.3718, 0.4508], ["O", 0.4666, 0.6991, 0.5276], ["O", 0.0632, 0.0272, 0.8169], ["O", 0.6132, 0.6553, 0.639], ["Si", 0.5665, 0.6159, 0.5081], ["O", 0.2563, 0.1296, 0.7014], ["O", 0.9825, 0.7901, 0.6949], ["Si", 0.3424, 0.8153, 0.8624], ["O", 0.2853, 0.2942, 0.6442], ["N", 0.1518, 0.3027, 0.9447], ["O", 0.1731, 0.4528, 0.7118], ["O", 0.3705, 0.2957, 0.8265], ["N", 0.1098, 0.18, 0.5462], ["O", 0.8382, 0.9683, 0.6784], ["O", 0.4758, 0.0684, 0.4685], ["O", 0.1336, 0.1419, 0.8751], ["O", 0.8607, 0.5341, 0.5809], ["O", 0.8941, 0.7408, 0.5476], ["N", 0.4773, 0.8639, 0.6074], ["N", 0.2113, 0.5517, 0.9568], ["Si", 0.3822, 0.4084, 0.8587], ["Si", 0.997, 0.1506, 0.8506], ["Si", 0.8484, 0.4141, 0.5003], ["N", 0.8356, 0.2095, 0.6442], ["Si", 0.9729, 0.6487, 0.9114], ["Si", 0.9656, 0.2903, 0.647], ["O", 0.9136, 0.0622, 0.8793], ["N", 0.149, 0.8507, 0.7844], ["O", 0.1707, 0.6287, 0.8183], ["N", 0.2464, 0.4475, 0.8804], ["Si", 0.2153, 0.6975, 0.9367], ["N", 0.6399, 0.3366, 0.6713], ["Si", 0.3375, 0.0507, 0.7331], ["N", 0.5595, 0.3621, 0.7541], ["O", 0.7885, 0.2065, 0.929], ["N", 0.3281, 0.909, 0.7194], ["Si", 0.1454, 0.1552, 0.9252]]}, "definitions": "The barrier for holes is the channel's valence edge less the insulator's, and that for electrons is the insulator's conduction edge less the channel's. By our own rule, the glass's valence edge passes over one filled level for every 20 anions, which in oxides usually puts it 0.2 to 0.7 eV under the highest, and with nitrogen can put it further. Its conduction edge passes over up to as many empty levels that are spread over fewer than ten atoms.", "notes_on_the_results": {"why_null": "Most of this design's stacks have no gap, so charge can cross their interfaces and pin the line-up. The mean barriers are left null, as are those of each stack with no gap."}, "run_times": ["r²SCAN and HSE06 on the channel's crystal in our DFT code (8 atoms): 44 s on 16 vCPUs (Intel Xeon).", "melt, quench and vibrations of the glass with PET-MAD, 6 runs (125 atoms): 1,807 to 3,124 s each on 4 vCPUs (AMD EPYC).", "r²SCAN relaxation of the glass in our DFT code, 5 runs (125 atoms): 89 to 434 s each on 16 vCPUs (AMD EPYC).", "levels of the glass in our DFT code, once with HSE06 and twice with dielectric-dependent PBE0, 5 runs (125 atoms): 281 to 481 s each on 16 vCPUs (AMD EPYC, Intel Xeon).", "r²SCAN relaxation of the glass in our DFT code, with no result: 279 s on 16 vCPUs (AMD EPYC).", "melt and quench of the insulator on the channel with PET-MAD, 10 runs (257 atoms): 846 to 3,329 s each on 16 vCPUs (AMD EPYC, Intel Xeon).", "r²SCAN relaxation of the stack in our DFT code, 10 runs (257 atoms): 271 to 1,049 s each on 16 vCPUs (AMD EPYC, Intel Xeon)."]}